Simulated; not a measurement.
{"formula": "Cu15Zn4Ge", "space_group": "P4/mmm", "property": "relaxed structure and formation energy", "method": {"name": "r²SCAN", "program": "dft", "known_error": "On alloys and other crystals with few anions or none in our tests, it missed measured formation enthalpies by 0.05 eV per atom and volumes by 1.5% on average. Its competing phases and elements may have used any of our builds. Put on one zero, their energies agreed within 0.13 meV per atom in nine of ten, but about one magnetic run in fifty ended in another state."}, "notes": ["A learned potential took the relaxation's first steps, and DFT finished it. No distortion of lower symmetry was looked for, except any that an order of spins or orbitals brings, so the crystal may be unstable against one.", "The hull is built from a list of measured and predicted phases of these elements, in the same method. Most of those were relaxed by a learned potential and then loosely by DFT, which in a few left the potential's cell as it was.", "In our tests the cohesive energies of 22 transition metals missed by 0.4 eV per atom on average, and a compound carries its elements' errors in proportion.", "The states at the Fermi level are averaged over about 0.1 eV.", "A label such as Cu1 counts that element's sites, in the structure's order.", "The formation energy is relative to fcc Cu, hcp Zn and diamond Ge.", "Our list of phases has no other structure of this formula, so none was compared."], "structure": {"cell": {"a": 3.645, "c": 18.055}, "sites": [["Cu", "1a", 0, 0, 0], ["Cu", "2e", 0, 0.5, 0.5], ["Cu", "2g", 0, 0, 0.2012], ["Cu", "2g", 0, 0, 0.4006], ["Cu", "4i", 0, 0.5, 0.1012], ["Cu", "4i", 0, 0.5, 0.3012], ["Zn", "2h", 0.5, 0.5, 0.202], ["Zn", "2h", 0.5, 0.5, 0.4007], ["Ge", "1c", 0.5, 0.5, 0]], "relaxed_in": "r²SCAN", "before_relaxation": {"source": "a calculated one from the Alexandria database", "space_group": "P4/mmm", "cell": {"a": 3.685, "c": 18.419}, "sites": [["Cu", "1a", 0, 0, 0], ["Cu", "2e", 0, 0.5, 0.5], ["Cu", "2g", 0, 0, 0.2003], ["Cu", "2g", 0, 0, 0.4004], ["Cu", "4i", 0, 0.5, 0.1006], ["Cu", "4i", 0, 0.5, 0.3006], ["Zn", "2h", 0.5, 0.5, 0.2011], ["Zn", "2h", 0.5, 0.5, 0.4005], ["Ge", "1c", 0.5, 0.5, 0]]}}, "values": {"formation_energy_eV_per_atom": -0.054, "energy_above_hull_meV_per_atom": 7, "cohesive_energy_eV_per_atom": 3.46, "band_gap_eV": 0.0, "states_at_fermi_level_per_eV_per_atom": 0.29, "unenhanced_sommerfeld_coefficient_mJ_per_K2_per_mol_of_atoms": 0.69, "density_g_per_cm3": 8.91, "volume_Å3_per_atom": 11.99, "magnetic_order": "none", "dimensions_of_bonding": 3, "is_polar": false, "nearest_neighbours_Å": {"Cu–Cu": 2.56, "Cu–Zn": 2.56, "Cu–Ge": 2.58}, "neighbours": {"Cu1": "4 Ge at 2.58 Å and 8 Cu at 2.58 Å [cuboctahedron]", "Cu2, Cu3, Cu4 and Cu6": "4 Zn at 2.56 to 2.58 Å and 8 Cu at 2.56 to 2.58 Å [cuboctahedron]", "Cu5": "8 Cu (2 at 2.57 and 6 at 2.58 Å), 2 Zn at 2.58 Å and 2 Ge at 2.58 Å [cuboctahedron]", "Zn1 and Zn2": "12 Cu at 2.56 to 2.58 Å [cuboctahedron]", "Ge": "12 Cu at 2.58 Å [cuboctahedron]"}, "shortest_distances_of_other_pairs_Å": {"Zn–Zn": 3.59, "Ge–Ge": 3.64, "Zn–Ge": 3.65}, "lowest_mixture_of_other_formulas": [{"formula": "Cu3Zn", "space_group": "Pm-3m", "share_of_atoms": 0.8, "formation_energy_eV_per_atom": -0.076, "structure_is_by_analogy": true}, {"formula": "Cu", "share_of_atoms": 0.15}, {"formula": "Ge", "share_of_atoms": 0.05}], "energy_above_that_mixture_meV_per_atom": 7}, "notes_on_the_results": {"notes": ["The relaxed crystal is itself among the listed phases, one from Alexandria.", "No lower state came from starting with parallel spins."]}, "run_times": {"relaxation_and_ground_state": ["The learned potential PET-MAD, first guess at the structure, which DFT may not use (20 atoms): 7 s on 4 vCPUs (AMD EPYC).", "r²SCAN single point, 4 runs (20 atoms): from 11 s (128 k-points, light settings) to 35 s (128 k-points, spin-polarised, light settings) on 4 vCPUs (Intel Xeon), summing to 99 s.", "r²SCAN single point (20 atoms, 900 k-points): 21 s on 16 vCPUs (AMD EPYC).", "r²SCAN relaxation (20 atoms, 162 k-points, 5 steps): 15 s on 16 vCPUs (Intel Xeon).", "r²SCAN single point with band energies (20 atoms, 256 k-points, bands at 124 k-points): 40 s on 16 vCPUs (Intel Xeon).", "Together these used 27 vCPU-minutes."]}}